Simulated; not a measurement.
{"formula": "Ni3Se4O10Cl2", "space_group": "C2/m", "property": "electric field gradients and quadrupole couplings", "method": {"name": "r²SCAN+U (U = 2.4 eV on Ni)", "program": "our DFT code", "known_error": "In our tests on 74 crystals, none a known magnet or with a U, 83 quadrupole couplings lay typically 10% from the measured ones, but small ones can be far off, and in four salts with nearly degenerate d orbitals Fe's Mössbauer splittings were mostly 1.6 to 3 times too large."}, "notes": ["The gradients are for atoms at rest. Vzz is the tensor's principal value of largest size. A coupling is the size of eQVzz/h, for the isotope's tabulated quadrupole moment Q (Stone, IAEA, INDC(NDS)-0833, 2021). A site's number counts its element's sites in the structure's order.", "The gradients are those of the magnetic state, whose order, uneven filling of the orbitals or slight distortion can give a site a gradient or an asymmetry that the structure's symmetry forbids. Where it makes a site's atoms differ, the largest is given. An NQR line leaves out the hyperfine field of that order, which would split it.", "The remaining notes are on the crystal's structure and ground state.", "In our tests on oxides of divalent Mn or Ni, the gap in r²SCAN with a U was mostly too narrow, by up to 1.8 eV.", "r²SCAN+U can choose the wrong magnetic order, or give one to a crystal that really has none."], "caution": "Some of these results are doubtful; see the notes after them.", "structure": {"cell": {"a": 7.263, "b": 13.847, "c": 5.771, "beta": 106.79}, "sites": [["Ni", "2a", 0, 0, 0], ["Ni", "4h", 0, 0.1272, 0.5], ["Se", "8j", 0.1517, 0.338, 0.7769], ["Cl", "4i", 0.2031, 0, 0.7438], ["O", "4h", 0, 0.3879, 0.5], ["O", "8j", 0.1405, 0.1095, 0.2345], ["O", "8j", 0.1854, 0.2236, 0.7109]], "relaxed_in": "r²SCAN+U (U = 2.4 eV on Ni)", "starting_structure": "a calculated one from the Materials Project"}, "values": {"sites": {"Ni1": {"Vzz_1e21_V_per_m2": 1.02, "asymmetry": 0.0, "isotope": "61Ni", "quadrupole_coupling_size_MHz": 3.99, "highest_NQR_line_MHz": 2.0}, "Ni2": {"Vzz_1e21_V_per_m2": -0.89, "asymmetry": 0.04, "isotope": "61Ni", "quadrupole_coupling_size_MHz": 3.5, "highest_NQR_line_MHz": 1.75}, "Se": {"Vzz_1e21_V_per_m2": -37.5, "asymmetry": 0.45}, "Cl": {"Vzz_1e21_V_per_m2": 1.69, "asymmetry": 0.49, "Vzz_axis": "at 46° to its shortest bond (to Ni)", "isotope": "35Cl", "quadrupole_coupling_size_MHz": 3.35, "highest_NQR_line_MHz": 1.74}, "O1": {"Vzz_1e21_V_per_m2": 17.0, "asymmetry": 0.58, "isotope": "17O", "quadrupole_coupling_size_MHz": 10.5, "highest_NQR_line_MHz": 2.98}, "O2": {"Vzz_1e21_V_per_m2": 13.5, "asymmetry": 0.44, "isotope": "17O", "quadrupole_coupling_size_MHz": 8.34, "highest_NQR_line_MHz": 2.42}, "O3": {"Vzz_1e21_V_per_m2": 14.4, "asymmetry": 0.4, "isotope": "17O", "quadrupole_coupling_size_MHz": 8.94, "highest_NQR_line_MHz": 2.6}}}, "ground_state": {"method": "r²SCAN+U", "program": "our DFT code", "energy_above_hull_meV_per_atom": 0, "magnetic_order": "ferrimagnetic"}, "notes_on_the_results": {"notes": ["By Löwdin's projections, Cl's p orbital along the axis of Vzz holds 1.85 electrons, and the two across it 1.87 each on average. These counts move charge from anions to cations, so they compare only between sites with like neighbours, and to about 0.03 electron. In our tests an imbalance of under 0.2 electron followed the gradient poorly.", "The gradient at Ni1 and Ni2 is less sure than the known error says. In our repeats of gradients over 0.3 × 10²¹ V/m² that passed our other checks, our DFT code's and VASP's sizes differed by over a quarter at 17 of 48 sites of Ni and 12 of 44 of Ir, against 4% of all others."]}, "run_times": {"this_property": ["Our DFT code, r²SCAN+U single point with electric field gradients (19 atoms, 150 k-points, spin-polarised): 37 s on 16 vCPUs (AMD EPYC).", "Our DFT code, r²SCAN+U single point (19 atoms, 150 k-points, spin-polarised): 62 s on 16 vCPUs (AMD EPYC).", "Together these used 26 vCPU-minutes."]}}